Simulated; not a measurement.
{"formula": "Zn4SeS3", "space_group": "R3m", "property": "point defect", "of": {"defect": "Zn vacancy", "site": ["Zn", "3a", 0, 0, 0]}, "method": {"name": "HSE06 supercell at one k-point, with the atoms held where r²SCAN left them after a search in PBEsol, and corrected for its size", "program": "VASP 6.6.1, with our DFT code for the band gap and the permittivities, and pydefect 0.10.1 for the correction", "known_error": "This sort of defect wasn't checked systematically, but donors' levels deeper than 0.1 eV were 0.3 eV from measured ones on average, and anion vacancies' 0.5 eV."}, "notes": ["VASP then ran HSE06 on six of the defect's structures and on the perfect cell, with the atoms held. Those are the states that were stable in r²SCAN or might become so, and the hybrid hasn't tested any other charge. The valence-band top is the perfect cell's highest level, moved by r²SCAN's step from its k-point to the true top, and the gap of 2.7 eV is HSE06's by our DFT code.", "Only the nearest neighbours are listed, so longer bonds may be left out.", "The remaining notes are on the crystal's structure and ground state.", "The gap in r²SCAN is typically 20 to 30% too narrow, by our tests."], "caution": "Some of these results are doubtful; see the notes after them.", "structure": {"cell": {"a": 3.859, "c": 37.837}, "sites": [["Zn", "3a", 0, 0, 0], ["Zn", "3a", 0, 0, 0.2445], ["Zn", "3a", 0, 0, 0.4963], ["Zn", "3a", 0, 0, 0.748], ["Se", "3a", 0, 0, 0.3092], ["S", "3a", 0, 0, 0.0615], ["S", "3a", 0, 0, 0.558], ["S", "3a", 0, 0, 0.8097]], "relaxed_in": "r²SCAN", "starting_structure": "a calculated one from the Alexandria database"}, "values": {"host_band_gap_eV": 2.72, "stable_charges": [2, 0, -1, -2], "transition_levels": [{"charges": "+2/0", "above_valence_band_eV": 0.23, "below_conduction_band_eV": 2.49}, {"charges": "0/-1", "above_valence_band_eV": 0.46, "below_conduction_band_eV": 2.26}, {"charges": "-1/-2", "above_valence_band_eV": 1.19, "below_conduction_band_eV": 1.53}]}, "ground_state": {"method": "r²SCAN", "program": "our DFT code", "energy_above_hull_meV_per_atom": 10, "magnetic_order": "none"}, "notes_on_the_results": {"notes": ["Charges from +4 to −2 were calculated, in a supercell of 56 atoms whose images lie 10.2 Å apart. There, at one mean-value k-point, away from Γ, VASP relaxed 31 defect structures with PBEsol, and then, with r²SCAN, the best at each charge that the defect held. A relaxation stops, often at its first step in the second functional, once it is predicted to gain under 4 meV more in the first or 8 meV in the second, and that gain is counted. One that runs out of steps may have up to 50 meV left. The size correction (after Kumagai and Oba) uses a static permittivity of 8.8. Of three sites it is on the one that is lowest at a charge of −2, by 0.15 and 0.16 eV in PBEsol. Its other charges were started only there, and on another site its levels may differ. Of the four sites that Zn has, only three were calculated.", "A hybrid can put a charge's structures and spins in another order than r²SCAN does, and tends to favour bonds between anions. So any other one that r²SCAN had relaxed was to be repeated too, if by r²SCAN's differences of energy it would come within 0.2 eV of being stable in HSE06, within 0.5 eV at a charge that HSE06 hadn't yet run, or within 0.8 eV where it has more such bonds than r²SCAN's choice. That added one run, at a charge of +2, but that changes none of the stable states.", "As the Fermi level rises through the gap, the defect's charge goes from +2 to 0, then −1, then −2. (+2/0) lies 0.23 eV above the valence-band top and 2.49 eV below the conduction-band bottom. It takes more than one electron at once (negative U), and there the charge +1 lies 0.36 eV higher. (0/−1) lies 0.46 eV above the valence-band top and 2.26 eV below the conduction-band bottom. (−1/−2) lies 1.19 eV above the valence-band top and 1.53 eV below the conduction-band bottom.", "Counting from the valence-band top, the study from r²SCAN's energies, in the same gap, has (+2/0) at 0.11 eV; (0/−1) at 0.58 eV; (−1/−2) at 0.87 eV.", "At a charge of −2, its nearest S (at first 2.33 Å away) moves about 0.05 Å inwards, and its 3 nearest Se (at first 2.41 Å away) move about 0.2 Å inwards. At a charge of −1, with one unpaired electron and 58% of the atoms' spin on two Se, its nearest S (at first 2.33 Å away) moves about 0.05 Å inwards, and its 3 nearest Se (at first 2.41 Å away) move about 0.15 Å inwards. At a charge of 0, its nearest S (at first 2.33 Å away) moves about 0.05 Å inwards, and its 3 nearest Se (at first 2.41 Å away) move by 0.1 to 0.5 Å inwards, and two Se have formed a bond of 2.61 Å. At a charge of +2, one Se atom nearby moves 1.7 Å towards the site, and then has 2 Se at 2.37 Å.", "At a charge of 0 or above, the vacancy's holes can bond the anions around it in many ways. So further starting structures brought those anions together, or moved one towards the empty site. The most promising new structures, if any, were also relaxed in r²SCAN, and count where it finds them clearly lower. A still lower one isn't ruled out. That near the valence-band top, and at so high a charge, (+2/0) may not lie in the gap at all, given the error of the correction for the cell's size.", "HSE06 often makes so wide a gap too narrow, by a few tenths of an eV or, in the widest, by over 2 eV, so levels may lie further from one edge or both than is given, and one just inside the true gap may be missed."]}, "run_times": {"this_property": ["Our DFT code, r²SCAN single point (8 atoms, 100 k-points): 6 s on 4 vCPUs (AMD EPYC).", "Our DFT code, HSE06 single point (8 atoms, 100 k-points): 10 min on 16 vCPUs (AMD EPYC).", "Our DFT code, r²SCAN single point with band energies (8 atoms, 128 k-points, bands at 4 k-points): 7 s on 4 vCPUs (Intel Xeon 6975P-C).", "Our DFT code, r²SCAN DFPT Γ-point phonons, permittivity and Born charges with their ground state (8 atoms, 98 k-points, 392-point k-mesh for the density and further k-points of its own for the field's response): 34 s on 16 vCPUs (AMD EPYC).", "pydefect, finite-size charge corrections, 35 runs: 2 to 4 s each on 4 vCPUs, summing to 75 s.", "Its runs, timed or not, include those on the perfect crystal, and the semilocal search for the defect's structures."]}}